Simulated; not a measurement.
{"formula": "HgSn3SbAs", "space_group": "P2_1/m", "property": "Mössbauer parameters", "of": {"nucleus": "119Sn"}, "method": {"name": "r²SCAN+rVV10", "program": "dft", "known_error": "In our tests its isomer shifts missed 27 measured ones by 0.12 mm/s on average, and its splittings were typically a quarter off, and too large for tin(II)."}, "notes": ["The parameters are for atoms at rest. Velocities are for the γ ray of 23.87 keV. The splitting has the sign of eQVzz, for the excited level's tabulated quadrupole moment Q of −132 mb (Stone, IAEA, INDC(NDS)-0833, 2021). A site's number counts its element's sites in the structure's order.", "The isomer shift is against CaSnO₃ or SnO₂, from the density at the nucleus by a straight line that is fitted to the measured shifts of 27 sites. How well it ranks similar crystals hasn't been tested.", "Spin–orbit coupling is left out, which can move the gradients at and beside Hg, Sn and Sb. In our tests it moved some heavy elements' by next to nothing, and Bi's in Bi₂Se₃ by over half."], "values": {"sites": {"Sn1": {"isomer_shift_mm_per_s": 2.73, "quadrupole_splitting_mm_per_s": 0.57, "Vzz_1e21_V_per_m2": -6.72, "asymmetry": 0.31, "Vzz_axis": "towards a neighbouring Hg"}, "Sn2": {"isomer_shift_mm_per_s": 2.72, "quadrupole_splitting_mm_per_s": 0.55, "Vzz_1e21_V_per_m2": -6.41, "asymmetry": 0.43, "Vzz_axis": "at 16° to its shortest bond (to As)"}, "Sn3": {"isomer_shift_mm_per_s": 2.48, "quadrupole_splitting_mm_per_s": -0.83, "Vzz_1e21_V_per_m2": 10.0, "asymmetry": 0.08, "Vzz_axis": "along its bonds to As and Sn"}}, "mean_isomer_shift_mm_per_s": 2.65}, "structure": {"cell": {"a": 8.668, "b": 4.124, "c": 8.879, "beta": 93.54}, "sites": [["Hg", "2e", 0.1204, 0.25, 0.1598], ["Sn", "2e", 0.1469, 0.25, 0.8332], ["Sn", "2e", 0.615, 0.25, 0.8457], ["Sn", "2e", 0.6255, 0.25, 0.4911], ["Sb", "2e", 0.13, 0.25, 0.4922], ["As", "2e", 0.6186, 0.25, 0.1634]], "relaxed_in": "r²SCAN+rVV10", "starting_structure": "a calculated one from the Alexandria database"}, "ground_state": {"method": "r²SCAN+rVV10", "program": "dft", "energy_above_hull_meV_per_atom": 69, "magnetic_order": "none"}, "notes_on_the_results": {"notes": ["At Sn2, a coarser mesh of k-points changes the quadrupole splitting by 0.04 mm/s.", "At Sn3, a coarser mesh of k-points changes the quadrupole splitting by 0.09 mm/s.", "By Löwdin's projections, Sn1's valence shell holds 1.75 s and 2.48 p electrons, of which the p orbital along the axis of Vzz holds 0.88 electrons, and the two across it 0.80 each on average; Sn2's valence shell holds 1.69 s and 2.35 p electrons, of which the p orbital along the axis of Vzz holds 0.78 electrons, and the two across it 0.78 each on average; Sn3's valence shell holds 1.54 s and 2.42 p electrons, of which the p orbital along the axis of Vzz holds 0.74 electrons, and the two across it 0.84 each on average. These counts move charge from anions to cations, so they compare only between sites with like neighbours, and to about 0.03 electron. In our tests an imbalance of under 0.2 electron followed the gradient poorly. In a few test crystals an s electron was worth about +3.6 mm/s of shift, and a p electron −0.4."]}, "run_times": {"this_property": ["r²SCAN+rVV10 single point with electric field gradients, 2 runs (12 atoms): 17 s (300 k-points) and 35 s (616 k-points) on 16 vCPUs (AMD EPYC).", "r²SCAN+rVV10 single point (12 atoms, 300 k-points): 22 s on 16 vCPUs (AMD EPYC).", "Together these used 20 vCPU-minutes."]}}